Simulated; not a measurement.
{"formula": "YRh2GeSi", "space_group": "I4mm", "property": "surface energy and work function", "of": {"face": "(1 0 1)", "terminations": ["half a plane of Y, with Rh at 0.92 Å beneath it as cut", "half a plane of Y, with Rh at 0.97 Å beneath it as cut"]}, "method": {"name": "r²SCAN on a slab", "program": "dft", "known_error": "In our r²SCAN tests, work functions were 0.2 eV too low on average and up to 0.7 (37 faces of 16 crystals), and five elements' mean surface energies within 21% of measurement; compounds' are untested."}, "notes": ["The surface stress is rough: in our test on one face of a metal, it went from 0.8 to 1.9 N/m with the mesh and the thickness.", "The cut leaves half of one plane on each side, and a face that ends in a whole plane can have very different values.", "The cut breaks 18.0 Y–Rh (3.20 to 3.30 Å), 9.0 Rh–Rh (2.88 Å), 9.0 Y–Ge (3.12 Å), 9.0 Y–Si (3.15 Å), 4.5 Rh–Ge (2.47 Å) and 4.5 Rh–Si (2.36 Å) bonds per nm², for the two new faces together.", "The slab's two sides differ, so its energy and stress are their means, and any pair of numbers is in the order of the terminations.", "The slab is bare and stoichiometric. A learned potential (PET-OMat) chose its cut and starting positions, from which r²SCAN relaxed it, with its middle held. A reconstruction may have been missed, and no other thickness was tried."], "structure": {"cell": {"a": 4.072, "c": 10.134}, "sites": [["Y", "2a", 0, 0, 0], ["Rh", "4b", 0, 0.5, 0.2434], ["Ge", "2a", 0, 0, 0.3808], ["Si", "2a", 0, 0, 0.6256]], "relaxed_in": "r²SCAN", "starting_structure": "a calculated one from the Open Quantum Materials Database", "slab": {"atoms": 40, "thickness_A": 15.1, "surface_cell": {"a": 4.07, "b": 10.92, "gamma": 90.0}}}, "values": {"mean_surface_energy_J_per_m2": 1.94, "work_function_eV": [3.53, 3.56], "mean_tensile_surface_stress_averaged_over_directions_N_per_m": 0.5, "outer_atoms_move_out_from_slab_middle_A": [{"Y": -0.24}, {"Y": -0.26}]}, "ground_state": {"method": "r²SCAN", "program": "dft", "energy_above_hull_meV_per_atom": 0, "magnetic_order": "none"}, "notes_on_the_results": {"notes": ["Another cut of this face gives 1.87 J/m², as the mean of its two sides."]}, "run_times": {"this_property": ["The learned potential PET-OMat, first guess at the structure, which DFT may not use (5 atoms): 7 s on 4 vCPUs (AMD EPYC).", "The learned potential PET-OMat, screening and relaxations of candidate slabs, 3 runs (at most 112 atoms): from 35 s (1 face) to 2.6 min (12 faces) on 16 vCPUs, summing to 4.2 min.", "r²SCAN relaxation in a fixed cell, 4 runs (cell with vacuum): from 11 s (15 atoms, 81 k-points, 5 steps) to 2.5 min (30 atoms, 45 k-points, 5 steps) on 16 vCPUs, summing to 6.0 min.", "r²SCAN single point, 4 runs: from 70 s (5 atoms, 2,548 k-points) to 2.1 min (5 atoms, 2,450 k-points) on 4 vCPUs (Intel Xeon), summing to 6.3 min.", "r²SCAN single point, 4 runs: from 27 s (20 atoms, 196 k-points, cell with vacuum) to 83 s (40 atoms, 70 k-points, cell with vacuum) on 16 vCPUs, summing to 3.6 min.", "Together these used 4.1 vCPU-hours.", "These runs were for 4 cuts of its faces together."]}}